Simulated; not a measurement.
{"formula": "Ca4Bi2Te", "space_group": "I-42d", "property": "vacancy", "of": {"defect": "Ca vacancy", "charge": 0}, "method": {"name": "r²SCAN+rVV10 supercell, relaxed in a fixed cell", "program": "dft", "known_error": "In 25 pure metals the vacancy's energy was 0.3 eV from the measured one on average and up to 1.1 eV off, and five vacancies other than O's in compounds with a gap were 0.2 to 1.1 eV too low; no alloy or metallic compound was checked, and of magnetic compounds only two oxides, whose O vacancies were 0.3 and 0.9 eV too high."}, "notes": ["It is in a supercell of 70 atoms that repeats every 13.5 Å.", "In the compound the chemical potential of Ca is at most its element's, and wherever it is lower, the vacancy costs less by as much.", "This functional tends to spread holes that may really be localised, with a distortion and a deep level, and no starting structure was made to localise a single one.", "Only the neutral defect was calculated, though in a crystal with a gap a charged one may cost less.", "The values leave out spin–orbit coupling.", "The remaining notes are on the crystal's structure and ground state.", "Without spin–orbit coupling, the gap in r²SCAN+rVV10 of a compound of Pb, Bi or Po can be far wider than the real one, as it is in PbTe and Bi₂Te₃.", "With spin–orbit coupling a gap in r²SCAN+rVV10 is usually too narrow, so it needn't be nearer the real one than the gap without."], "values": {"formation_energy_with_its_atom_put_in_its_element_eV": 3.06, "the_same_with_no_atom_moved_eV": 3.52, "element_as": "fcc Ca (space group Fm-3m)", "change_of_net_moment_muB": null}, "structure": {"cell": {"a": 9.551, "c": 9.551}, "sites": [["Ca", "16e", 0.0746, 0.1758, 0.3061], ["Bi", "8d", 0.369, 0.25, 0.125], ["Te", "4a", 0, 0, 0]], "relaxed_in": "r²SCAN+rVV10", "starting_structure": "a guess, made by putting other elements into another crystal's structure, and relaxing or resizing it with learned potentials"}, "ground_state": {"method": "r²SCAN+rVV10", "program": "dft", "energy_above_hull_meV_per_atom": 0, "magnetic_order": "none"}, "notes_on_the_results": {"notes": ["Relaxing moves the nearest atoms: 4 Bi by between 0.06 Å inwards and 0.15 Å outwards; 2 Te by 0.09 Å outwards on average; 3 Ca by 0.34 Å inwards on average.", "It has no moment. A state with 0.9 μB lies 0.02 eV lower in this cell. It was set aside, since it lies higher once each has its estimated correction for band filling. That estimate is rough for such a vacancy, so its moment is unsure. The crystal's gap in r²SCAN+rVV10 is 1.45 eV, and the vacancy leaves 2.0 holes in the valence band or near it. Electrons or holes crowd the band of so small a cell, and an estimate of that, 0.29 eV, has been taken off the energy. Even so, the vacancy's energy can lie 0.5 eV from a lone one's.", "A learned potential (PET-OMat) gave DFT its first guess, and found no other low minimum by pushing the atoms around this vacancy. From the undistorted crystal, DFT reached the same energy."]}, "run_times": {"this_property": ["The learned potential PET-OMat, relaxations of a supercell with a vacancy (69 atoms, 1 defect position): 33 s on 16 vCPUs (AMD EPYC).", "r²SCAN+rVV10 relaxation in a fixed cell, 5 runs (4 k-points): from 54 s (69 atoms, 5 steps) to 4.3 min (69 atoms, spin-polarised, 5 steps) on 16 vCPUs, summing to 10 min.", "r²SCAN+rVV10 single point, 6 runs (69 atoms): from 26 s (4 k-points) to 95 s (4 k-points, spin-polarised) on 16 vCPUs (Intel Xeon), summing to 6.6 min.", "r²SCAN+rVV10 single point, 2 runs (14 atoms): 23 s (20 k-points) and 35 s (40 k-points) on 4 vCPUs (Intel Xeon).", "Together these used 4.6 vCPU-hours.", "Its runs, timed or not, include those on the perfect crystal, but not any shared ones behind its element's energy."]}}